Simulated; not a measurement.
{"series": "Selective deposition: each precursor on Co(0001), with a full layer of H in fcc hollows", "what_changes": "the precursor", "about": "These values are gathered from the members' own records, and the series may have further members that aren't given here. A pair of members is compared in the methods that have both. The methods disagree on it if two put it in opposite orders, each by more than any stated margin, and it's otherwise too close to tell if one is within that margin. Signs are counted likewise. A percentage is null where the mean size is within the margin. Agreement between methods doesn't show that they're right.", "quantities": [{"quantity": "the whole molecule's adsorption energy, in eV", "methods_and_checks": ["Plane-wave PAW DFT on slabs in the DFT code. Learned potentials proposed the structures, r²SCAN+rVV10 converged them, and any other method is a single point on those. Energies have no zero-point terms. The fastest of the searched reactions is taken for each member, by transition-state theory at 250 °C and 10 Pa, so its sort can change along the series. No rate can exceed the gas's collisions with a site. A star marks what is bound to the surface, and an amorphous face is one small patch, whose sites may not be typical. A product can fall back until its by-product leaves, or until a further step uses it up, which is assumed to take a second. An H atom that splits off an arriving molecule on a metal is assumed not to return. This method's transition states missed our check against measurements: r²SCAN+rVV10 put 18 of 19, mostly of small molecules on silicon and metals, lower against the gas than experiments do, and was off by 0.38 eV on average (76% of their mean size, or 3.7 decades in a rate at 250 °C), and rev-vdW-DF2 by 0.30 eV (59%). A second check judged r²SCAN+rVV10's mean errors by pass marks that we fixed beforehand. Its measurements are mostly of small molecules, and its desorptions mostly of weakly bound ones, near 200 K. The 55 free-energy barriers to desorption from metals were 22% off, mostly too high, which passes, but is no better than guessing one value for all (rev-vdW-DF2 was 30% off, mostly too low, and misses). Without Au and Ag r²SCAN+rVV10's error is 32%, which would miss. The 31 on bare oxides and graphite were 18% off, which passes (rev-vdW-DF2 was 29% off, and misses). The 20 prefactors of desorption were 1.5 decades off, mostly too high, which only just passes, but is no better than guessing one value for all. The 16 free-energy barriers to a first reaction on metals were 26% off, mostly too low, which misses (rev-vdW-DF2 was 26% off, mostly too low, and misses). The 14 free-energy barriers to a layer's decomposition on metals were 51% off, mostly too high, which misses, and is no better than guessing one value for all (rev-vdW-DF2 was 50% off, and misses). The worst was four times too high, in a perfect layer that left its fragments no free site, and 3 more layers gave no value. The 10 chances that a precursor reacts at a collision were 4.2 decades off, too high in 8, which misses, and is no better than guessing one value for all (rev-vdW-DF2 was 4.0 decades off, too high in 8, and misses). About half of those references are our estimates from the dose that saturates a face, whereas the calculation is for its best site. The 12 chances that H₂ or CH₄ reacts at a collision with a metal were 1.6 decades off, too high in 12, which passes (rev-vdW-DF2 was 1.0 decades off, too high in 10, and passes). The 43 full layers' densities were 27% off, which misses. On metals the outcome was right for 42 of 43 molecules that react on heating, and 18 of 27 that leave whole, which misses. Another 5 of its slowest cases hadn't ended. No rate was checked for a precursor of Mo, Ru or Hf, on a native oxide, or for any precursor on a layer. These are calculated steps on ideal slabs, and no forecast of whether or where a film grows, even where the methods agree. A rule that we built on such steps called 22 of 50 published cases of selective deposition rightly (44%), where always saying “no selectivity” gets 25."], "members": [{"member": "HfCl₄ [hafnium tetrachloride]", "note": "A ligand's leaving with one of the face's H wasn't among the sorts that were searched, and its top might be lower.", "r²SCAN+rVV10": -0.48, "rev-vdW-DF2": -0.41, "optB88-vdW": -0.56}, {"member": "Mo(CO)₆ [hexacarbonylmolybdenum]", "note": "A ligand's leaving with one of the face's H wasn't among the sorts that were searched, and its top might be lower.", "r²SCAN+rVV10": -0.46, "rev-vdW-DF2": -0.35, "optB88-vdW": -0.52}, {"member": "MoF₆ [molybdenum hexafluoride]", "note": "The bound molecule is an ion, with a Bader charge of -0.4 e and no bond to the face. Its periodic images repel it, so a lone one would bind more strongly. A ligand's leaving with one of the face's H wasn't among the sorts that were searched, and its top might be lower.", "r²SCAN+rVV10": -0.63, "rev-vdW-DF2": -0.49, "optB88-vdW": -0.63}, {"member": "MoO₂Cl₂ [dichlorodioxomolybdenum]", "note": "A ligand's leaving with one of the face's H wasn't among the sorts that were searched, and its top might be lower.", "r²SCAN+rVV10": -0.46, "rev-vdW-DF2": -0.37, "optB88-vdW": -0.51}, {"member": "Ru(EtCp)₂ [bis(ethylcyclopentadienyl)ruthenium]", "note": "The bound molecule comes within 2.9 Å of its periodic image, so its energy includes that contact. A ligand's leaving with one of the face's H wasn't among the sorts that were searched, and its top might be lower.", "r²SCAN+rVV10": -0.97, "rev-vdW-DF2": -0.9, "optB88-vdW": -1.18}, {"member": "Ru(tmm)(CO)₃ [tricarbonyl(trimethylenemethane)ruthenium]", "note": "A ligand's leaving with one of the face's H wasn't among the sorts that were searched, and its top might be lower.", "r²SCAN+rVV10": -0.51, "rev-vdW-DF2": -0.41, "optB88-vdW": -0.58}]}, {"quantity": "the energy of the fastest reaction's top, from the reactants, in eV", "methods_and_checks": ["Plane-wave PAW DFT on slabs in the DFT code. Learned potentials proposed the structures, r²SCAN+rVV10 converged them, and any other method is a single point on those. Energies have no zero-point terms. The fastest of the searched reactions is taken for each member, by transition-state theory at 250 °C and 10 Pa, so its sort can change along the series. No rate can exceed the gas's collisions with a site. A star marks what is bound to the surface, and an amorphous face is one small patch, whose sites may not be typical. A product can fall back until its by-product leaves, or until a further step uses it up, which is assumed to take a second. An H atom that splits off an arriving molecule on a metal is assumed not to return. This method's transition states missed our check against measurements: r²SCAN+rVV10 put 18 of 19, mostly of small molecules on silicon and metals, lower against the gas than experiments do, and was off by 0.38 eV on average (76% of their mean size, or 3.7 decades in a rate at 250 °C), and rev-vdW-DF2 by 0.30 eV (59%). A second check judged r²SCAN+rVV10's mean errors by pass marks that we fixed beforehand. Its measurements are mostly of small molecules, and its desorptions mostly of weakly bound ones, near 200 K. The 55 free-energy barriers to desorption from metals were 22% off, mostly too high, which passes, but is no better than guessing one value for all (rev-vdW-DF2 was 30% off, mostly too low, and misses). Without Au and Ag r²SCAN+rVV10's error is 32%, which would miss. The 31 on bare oxides and graphite were 18% off, which passes (rev-vdW-DF2 was 29% off, and misses). The 20 prefactors of desorption were 1.5 decades off, mostly too high, which only just passes, but is no better than guessing one value for all. The 16 free-energy barriers to a first reaction on metals were 26% off, mostly too low, which misses (rev-vdW-DF2 was 26% off, mostly too low, and misses). The 14 free-energy barriers to a layer's decomposition on metals were 51% off, mostly too high, which misses, and is no better than guessing one value for all (rev-vdW-DF2 was 50% off, and misses). The worst was four times too high, in a perfect layer that left its fragments no free site, and 3 more layers gave no value. The 10 chances that a precursor reacts at a collision were 4.2 decades off, too high in 8, which misses, and is no better than guessing one value for all (rev-vdW-DF2 was 4.0 decades off, too high in 8, and misses). About half of those references are our estimates from the dose that saturates a face, whereas the calculation is for its best site. The 12 chances that H₂ or CH₄ reacts at a collision with a metal were 1.6 decades off, too high in 12, which passes (rev-vdW-DF2 was 1.0 decades off, too high in 10, and passes). The 43 full layers' densities were 27% off, which misses. On metals the outcome was right for 42 of 43 molecules that react on heating, and 18 of 27 that leave whole, which misses. Another 5 of its slowest cases hadn't ended. No rate was checked for a precursor of Mo, Ru or Hf, on a native oxide, or for any precursor on a layer. These are calculated steps on ideal slabs, and no forecast of whether or where a film grows, even where the methods agree. A rule that we built on such steps called 22 of 50 published cases of selective deposition rightly (44%), where always saying “no selectivity” gets 25."], "members": [{"member": "HfCl₄ [hafnium tetrachloride]", "note": "HfCl₄ → HfCl₃* + Cl*. One of its bonds parts where no saddle was located, so its saddle is that of another stage. A ligand's leaving with one of the face's H wasn't among the sorts that were searched, and its top might be lower.", "r²SCAN+rVV10": 0.18, "rev-vdW-DF2": 0.47, "optB88-vdW": 0.43}, {"member": "Mo(CO)₆ [hexacarbonylmolybdenum]", "note": "Mo(CO)₆ → Mo(CO)₅* + CO*. A ligand's leaving with one of the face's H wasn't among the sorts that were searched, and its top might be lower.", "r²SCAN+rVV10": 0.69, "rev-vdW-DF2": 0.95, "optB88-vdW": 0.71}, {"member": "MoO₂Cl₂ [dichlorodioxomolybdenum]", "note": "MoO₂Cl₂ → MoO₂Cl* + Cl*. Its top has no imaginary vibration among the atoms that were moved, so it's very flat, or needs more of the face to move. A ligand's leaving with one of the face's H wasn't among the sorts that were searched, and its top might be lower.", "r²SCAN+rVV10": 0.8, "rev-vdW-DF2": 1.1, "optB88-vdW": 1.0}, {"member": "Ru(EtCp)₂ [bis(ethylcyclopentadienyl)ruthenium]", "note": "Ru(EtCp)₂ → C₁₄H₁₇Ru* + H*, by C–H scission. The bound molecule comes within 2.9 Å of its periodic image, so its energy includes that contact. A ligand's leaving with one of the face's H wasn't among the sorts that were searched, and its top might be lower.", "r²SCAN+rVV10": 1.01, "rev-vdW-DF2": 1.14, "optB88-vdW": 0.96}, {"member": "Ru(tmm)(CO)₃ [tricarbonyl(trimethylenemethane)ruthenium]", "note": "Ru(tmm)(CO)₃ → Ru(tmm)(CO)₂* + CO*. Its top is the highest structure on the lowest way through all that DFT's search calculated, and may be no true saddle. A ligand's leaving with one of the face's H wasn't among the sorts that were searched, and its top might be lower.", "rev-vdW-DF2": 1.03, "optB88-vdW": 0.8}]}, {"quantity": "the fastest reaction's barrier from the bound molecule, in eV", "methods_and_checks": ["Plane-wave PAW DFT on slabs in the DFT code. Learned potentials proposed the structures, r²SCAN+rVV10 converged them, and any other method is a single point on those. Energies have no zero-point terms. The fastest of the searched reactions is taken for each member, by transition-state theory at 250 °C and 10 Pa, so its sort can change along the series. No rate can exceed the gas's collisions with a site. A star marks what is bound to the surface, and an amorphous face is one small patch, whose sites may not be typical. A product can fall back until its by-product leaves, or until a further step uses it up, which is assumed to take a second. An H atom that splits off an arriving molecule on a metal is assumed not to return. This method's transition states missed our check against measurements: r²SCAN+rVV10 put 18 of 19, mostly of small molecules on silicon and metals, lower against the gas than experiments do, and was off by 0.38 eV on average (76% of their mean size, or 3.7 decades in a rate at 250 °C), and rev-vdW-DF2 by 0.30 eV (59%). A second check judged r²SCAN+rVV10's mean errors by pass marks that we fixed beforehand. Its measurements are mostly of small molecules, and its desorptions mostly of weakly bound ones, near 200 K. The 55 free-energy barriers to desorption from metals were 22% off, mostly too high, which passes, but is no better than guessing one value for all (rev-vdW-DF2 was 30% off, mostly too low, and misses). Without Au and Ag r²SCAN+rVV10's error is 32%, which would miss. The 31 on bare oxides and graphite were 18% off, which passes (rev-vdW-DF2 was 29% off, and misses). The 20 prefactors of desorption were 1.5 decades off, mostly too high, which only just passes, but is no better than guessing one value for all. The 16 free-energy barriers to a first reaction on metals were 26% off, mostly too low, which misses (rev-vdW-DF2 was 26% off, mostly too low, and misses). The 14 free-energy barriers to a layer's decomposition on metals were 51% off, mostly too high, which misses, and is no better than guessing one value for all (rev-vdW-DF2 was 50% off, and misses). The worst was four times too high, in a perfect layer that left its fragments no free site, and 3 more layers gave no value. The 10 chances that a precursor reacts at a collision were 4.2 decades off, too high in 8, which misses, and is no better than guessing one value for all (rev-vdW-DF2 was 4.0 decades off, too high in 8, and misses). About half of those references are our estimates from the dose that saturates a face, whereas the calculation is for its best site. The 12 chances that H₂ or CH₄ reacts at a collision with a metal were 1.6 decades off, too high in 12, which passes (rev-vdW-DF2 was 1.0 decades off, too high in 10, and passes). The 43 full layers' densities were 27% off, which misses. On metals the outcome was right for 42 of 43 molecules that react on heating, and 18 of 27 that leave whole, which misses. Another 5 of its slowest cases hadn't ended. No rate was checked for a precursor of Mo, Ru or Hf, on a native oxide, or for any precursor on a layer. These are calculated steps on ideal slabs, and no forecast of whether or where a film grows, even where the methods agree. A rule that we built on such steps called 22 of 50 published cases of selective deposition rightly (44%), where always saying “no selectivity” gets 25."], "members": [{"member": "HfCl₄ [hafnium tetrachloride]", "note": "HfCl₄ → HfCl₃* + Cl*. One of its bonds parts where no saddle was located, so its saddle is that of another stage. A ligand's leaving with one of the face's H wasn't among the sorts that were searched, and its top might be lower.", "r²SCAN+rVV10": 0.67, "rev-vdW-DF2": 0.87, "optB88-vdW": 0.99}, {"member": "Mo(CO)₆ [hexacarbonylmolybdenum]", "note": "Mo(CO)₆ → Mo(CO)₅* + CO*. A ligand's leaving with one of the face's H wasn't among the sorts that were searched, and its top might be lower.", "r²SCAN+rVV10": 1.15, "rev-vdW-DF2": 1.3, "optB88-vdW": 1.23}, {"member": "MoO₂Cl₂ [dichlorodioxomolybdenum]", "note": "MoO₂Cl₂ → MoO₂Cl* + Cl*. Its top has no imaginary vibration among the atoms that were moved, so it's very flat, or needs more of the face to move. A ligand's leaving with one of the face's H wasn't among the sorts that were searched, and its top might be lower.", "r²SCAN+rVV10": 1.26, "rev-vdW-DF2": 1.47, "optB88-vdW": 1.51}, {"member": "Ru(EtCp)₂ [bis(ethylcyclopentadienyl)ruthenium]", "note": "Ru(EtCp)₂ → C₁₄H₁₇Ru* + H*, by C–H scission. The bound molecule comes within 2.9 Å of its periodic image, so its energy includes that contact. A ligand's leaving with one of the face's H wasn't among the sorts that were searched, and its top might be lower.", "r²SCAN+rVV10": 1.98, "rev-vdW-DF2": 2.04, "optB88-vdW": 2.15}, {"member": "Ru(tmm)(CO)₃ [tricarbonyl(trimethylenemethane)ruthenium]", "note": "Ru(tmm)(CO)₃ → Ru(tmm)(CO)₂* + CO*. Its top is the highest structure on the lowest way through all that DFT's search calculated, and may be no true saddle. A ligand's leaving with one of the face's H wasn't among the sorts that were searched, and its top might be lower.", "rev-vdW-DF2": 1.44, "optB88-vdW": 1.38}]}]}